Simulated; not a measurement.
{"formula": "SbTeAt", "space_group": "C2/m", "property": "refractive index and optical absorption", "method": {"name": "r²SCAN+rVV10 by independent particles, moved to HSE06's gap, without excitons, local fields, phonons or spin–orbit coupling", "program": "dft", "known_error": "In our test on PbTe, whose gap spin–orbit coupling nearly closes, this method falsely made it a solar cell of 28% efficiency."}, "notes": ["The onsets share the error of HSE06's gap. We have no test against measurement on compounds of Po or At, and in our tests on 56 of Tl, Pb or Bi, HSE06 without spin–orbit coupling missed the measured gap by 0.5 eV on average, and was usually too wide.", "Coordinates of k are in the reciprocal axes of the conventional cell.", "The remaining notes are on the crystal's structure and ground state.", "Nearly all the compounds of At from which the hull is built are copies of like elements' compounds, so a missing competing phase is likelier than usual.", "Spin–orbit coupling, left out unless a result names it, is strong in At. In our r²SCAN tests it raised four astatides' formation energies by 0.2 eV per At atom, lowered KAtF₄'s by as much, and narrowed the astatides' gaps by up to 0.9 eV.", "The ground state's two gaps alone don't show whether spin–orbit coupling has inverted the bands.", "Without spin–orbit coupling, a narrow gap in r²SCAN+rVV10 of a compound of Sb, Te, Hg or Tl can be too wide as well as too narrow.", "With spin–orbit coupling a gap in r²SCAN+rVV10 is usually too narrow, unless the bands are inverted, so it needn't be nearer the real one than the gap without."], "caution": "Some of these results are doubtful; see the notes after them.", "structure": {"cell": {"a": 14.016, "b": 4.291, "c": 9.506, "beta": 129.27}, "sites": [["Sb", "4i", 0.1331, 0, 0.258], ["Te", "4i", 0.1768, 0, 0.5931], ["At", "4i", 0.4153, 0, 0.1334]], "relaxed_in": "r²SCAN+rVV10", "starting_structure": "a guess, made by putting other elements into another crystal's structure, with its cell estimated from like compounds, by learned potentials and a fit to DFT's volumes"}, "values": {"refractive_index_at_long_wavelengths": 3.77, "electronic_permittivity": 14.2, "refractive_index_at_589_nm": 4.63, "refractive_index_at_589_nm_by_polarisation": {"at 21° from c": 3.93, "at 60° from a": 4.71, "along b": 5.22}, "birefringence_at_long_wavelengths": 0.797, "birefringence_at_589_nm": 1.284, "abbe_number": null, "onset_of_direct_absorption_at_1_per_μm_eV": 1.33, "onset_above_band_gap_eV": 0.28, "onset_of_direct_absorption_at_10_per_μm_eV": 1.64, "direct_absorption_at_589_nm_per_μm": 28, "efficiency_of_an_ideal_solar_cell_0.5_μm_thick_by_direct_absorption_percent": 24.8}, "ground_state": {"method": "r²SCAN+rVV10", "program": "dft", "energy_above_hull_meV_per_atom": 0, "magnetic_order": "none"}, "notes_on_the_results": {"notes": ["Spin–orbit coupling takes much of HSE06's gap, so this spectrum, which lacks it, may be far from the real one.", "Every transition is moved up by 0.24 eV, which makes the least direct gap 1.24 eV, as in HSE06. The band gap in HSE06 is 1.05 eV, and without phonons nothing is absorbed between the two.", "The transition across r²SCAN+rVV10's least direct gap, at the zone-boundary point k = (1, 0, −0.5), is allowed: its Kane energy 2|p|²/m is 2.85 eV, as a mean over polarisations.", "Some polarisation reaches 1 per μm at 1.26 eV, and at 1.51 eV all of them do, a spread of 0.25 eV. The first polarisation lies nearly perpendicular to the bc plane and the last at 5° from c, 86° apart.", "Up to 8 eV, the mean ε₂, smoothed by 0.1 eV, has a peak of 23 at 3.3 eV.", "Light of 589 nm lies above the direct gap, so the index there is the real part of a complex one, which we haven't tested and which can change fast with the wavelength. The mean index doesn't rise from 656 nm to 486, where it is 4.67 and 4.36, so it has no Abbe number.", "Sunlight (AM1.5G) offers 45.5 mA/cm² above the band gap of 1.05 eV, of which a film 500 nm thick on a mirror, with no reflection at its front, absorbs 35.6 by direct transitions. With only the radiative loss of a perfect absorber with that gap, a film's efficiency would be 24.8%.", "Local fields would lower the index and the absorption most for light polarised perpendicular to its chains. If p, d or f levels of Sb, Te and At form a band edge, spin–orbit coupling mixes them, which can shrink the spread between polarisations.", "Spin–orbit coupling, which is left out, narrows the least direct gap by 0.81 eV, and may move the onsets by as much. A solar cell's efficiency could be far from this one.", "Spin–orbit coupling may invert these bands, which would make this spectrum's edge false."]}, "run_times": {"this_property": ["HSE06 single point with band energies (6 atoms, 81 k-points, bands at 10 k-points): 79 s on 16 vCPUs (Intel Xeon).", "r²SCAN+rVV10 single point with independent-particle optics, 2 runs (6 atoms, 160 k-points): 43 s (1 k-point for the optics, 11 empty bands) and 12 min (38 empty bands, k·p interpolation between the k-points) on 4 vCPUs (Intel Xeon).", "Together these used 71 vCPU-minutes."]}}